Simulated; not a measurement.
{"formula": "Sr3Ni4In2", "space_group": "C2/m", "property": "relaxed structure and formation energy", "method": {"name": "r²SCAN", "program": "dft", "known_error": "On alloys and other crystals with few anions or none in our tests, it missed measured formation enthalpies by 0.05 eV per atom and volumes by 1.5% on average. Its competing phases and elements may have used any of our builds. Put on one zero, their energies agreed within 0.13 meV per atom in nine of ten, but about one magnetic run in fifty ended in another state."}, "notes": ["A learned potential took the relaxation's first steps, and DFT finished it. No distortion of lower symmetry was looked for, except any that an order of spins or orbitals brings, so the crystal may be unstable against one.", "The hull is built from a list of measured and predicted phases of these elements, in the same method. Most of those were relaxed by a learned potential and then loosely by DFT, which in a few left the potential's cell as it was.", "In our tests the cohesive energies of 22 transition metals missed by 0.4 eV per atom on average, and a compound carries its elements' errors in proportion.", "The states at the Fermi level are averaged over about 0.1 eV.", "A label such as Sr1 counts that element's sites, in the structure's order.", "The formation energy is relative to fcc Sr (ferromagnetic in r²SCAN, unlike the real metal; the moments lower that metal by about 8 meV per Sr atom), ferromagnetic fcc Ni and tetragonal In.", "Our list of phases has no other structure of this formula, so none was compared."], "structure": {"cell": {"a": 10.985, "b": 4.36, "c": 8.69, "beta": 101.6}, "sites": [["Sr", "2a", 0, 0, 0], ["Sr", "4i", 0.3742, 0, 0.6205], ["Ni", "4i", 0.0814, 0, 0.6311], ["Ni", "4i", 0.2509, 0, 0.9207], ["In", "4i", 0.3231, 0, 0.2217]], "relaxed_in": "r²SCAN", "before_relaxation": {"source": "a calculated one from the Alexandria database", "space_group": "C2/m", "cell": {"a": 11.048, "b": 4.388, "c": 8.771, "beta": 101.01}, "sites": [["Sr", "2a", 0, 0, 0], ["Sr", "4i", 0.3733, 0, 0.6211], ["Ni", "4i", 0.079, 0, 0.6268], ["Ni", "4i", 0.2531, 0, 0.922], ["In", "4i", 0.324, 0, 0.223]]}}, "values": {"formation_energy_eV_per_atom": -0.173, "energy_above_hull_meV_per_atom": 96, "cohesive_energy_eV_per_atom": 3.37, "band_gap_eV": 0.0, "states_at_fermi_level_per_eV_per_atom": 0.69, "unenhanced_sommerfeld_coefficient_mJ_per_K2_per_mol_of_atoms": 1.63, "density_g_per_cm3": 5.92, "volume_Å3_per_atom": 22.65, "magnetic_order": "none", "dimensions_of_bonding": 3, "is_polar": false, "nearest_neighbours_Å": {"Ni–In": 2.56, "Ni–Ni": 2.58, "Sr–Ni": 2.97}, "neighbours": {"Sr1": "8 Ni (2 at 2.97, 4 at 3.46 and 2 at 3.50 Å, the nearest two 180° apart), 6 In (2 at 3.68 and 4 at 3.71 Å) and 4 Sr at 3.96 Å", "Sr2": "6 Ni at 3.14 to 3.24 Å, 4 In (1 at 3.33, 1 at 3.40 and 2 at 3.54 Å) and 5 Sr (2 at 3.78, 1 at 3.79 and 2 at 3.96 Å)", "Ni1": "2 Ni at 2.60 and 2.81 Å, 2 In at 2.64 Å and 6 Sr at 3.14 to 3.50 Å", "Ni2": "3 In (2 at 2.56 and 1 at 2.58 Å), 3 Ni (2 at 2.58 and 1 at 2.81 Å) and 4 Sr (1 at 2.97, 1 at 3.17 and 2 at 3.46 Å)", "In": "5 Ni (2 at 2.56, 1 at 2.58 and 2 at 2.64 Å) and 7 Sr at 3.33 to 3.71 Å [icosahedron]"}, "lowest_mixture_of_other_formulas": [{"formula": "Sr3In2", "space_group": "C2/c", "share_of_atoms": 0.556, "formation_energy_eV_per_atom": -0.484, "structure_is_by_analogy": true}, {"formula": "Ni", "share_of_atoms": 0.444}], "energy_above_that_mixture_meV_per_atom": 96}, "notes_on_the_results": {"notes": ["No lower state came from starting with parallel or opposed spins."]}, "run_times": {"relaxation_and_ground_state": ["The learned potential PET-OMat, first guess at the structure, which DFT may not use (9 atoms): 9 s on 4 vCPUs (Intel Xeon).", "r²SCAN single point, 3 runs (9 atoms): from 14 s (192 k-points, light settings) to 19 s (48 k-points, spin-polarised) on 4 vCPUs (AMD EPYC), summing to 48 s.", "r²SCAN single point, 9 runs: from 10 s (9 atoms, 192 k-points, spin-polarised, light settings) to 16 s (18 atoms, 96 k-points, spin-polarised, light settings) on 16 vCPUs (AMD EPYC), summing to 1.9 min.", "r²SCAN relaxation, 2 runs (9 atoms, 5 steps): 13 s (200 k-points) and 24 s (480 k-points) on 16 vCPUs (AMD EPYC).", "r²SCAN single point with band energies (9 atoms, 240 k-points, bands at 347 k-points): 34 s on 16 vCPUs (AMD EPYC).", "Together these used 53 vCPU-minutes."]}}